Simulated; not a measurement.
{"formula": "Fr2AgMoCl6", "space_group": "Fm-3m", "property": "effective masses", "method": {"name": "r²SCAN+U+rVV10 without spin–orbit coupling or phonons, as the bare bands' conductivity masses, averaged over each edge's carriers at 300 K", "program": "The DFT code and BoltzTraP2 26.3.1"}, "notes": ["The distance to the next band is the least at one k-point, among the states within 0.1 eV of the edge.", "The masses are averaged over magnetic domains.", "Spin–orbit coupling on its heavy atoms can change the masses markedly.", "The moments are held in their order, which a real crystal may have lost at 300 K. Another order, even of nearly the same energy, can halve or double a heavy mass.", "These masses can depend strongly on the U, and with the same U two codes differed by a quarter in one of our tests. Real carriers in such a crystal may hop as small polarons, which are left out.", "The remaining notes are on the crystal's structure and ground state.", "Nearly all the compounds of Fr from which the hull is built are copies of like elements' compounds, so a missing competing phase is likelier than usual.", "r²SCAN+U+rVV10 can choose the wrong magnetic order, or give one to a crystal that really has none."], "caution": "Some of these results are doubtful; see the notes after them.", "values": {"electron_mass_mₑ": 0.53, "electron_density_of_states_mass_mₑ": 0.53, "effective_density_of_conduction_states_at_300_K_per_cm3": 9.6e+18, "distance_to_the_next_conduction_band_of_its_spin_eV": 0.32, "hole_mass_mₑ": 4.1, "hole_density_of_states_mass_mₑ": 5.8, "effective_density_of_valence_states_at_300_K_per_cm3": 3.5e+20, "distance_to_the_next_valence_band_of_its_spin_eV": 0.0}, "structure": {"cell": {"a": 10.392}, "sites": [["Fr", "8c", 0.25, 0.25, 0.25], ["Ag", "4a", 0, 0, 0], ["Mo", "4b", 0.5, 0.5, 0.5], ["Cl", "24e", 0.261, 0, 0]], "relaxed_in": "r²SCAN+U+rVV10 (U = 2.7 eV on Mo)", "starting_structure": "a guess, made by putting other elements into another crystal's structure, with its cell estimated from like compounds, by learned potentials and a fit to DFT's volumes"}, "ground_state": {"method": "r²SCAN+U+rVV10", "program": "dft", "energy_above_hull_meV_per_atom": 0, "magnetic_order": "antiferromagnetic"}, "notes_on_the_results": {"notes": ["The magnetic cell is twice as large as the crystal's primitive cell. That folds the bands, so the next band can be the same one, brought from another wavevector.", "The remaining notes are on the crystal's structure and ground state.", "The gap in r²SCAN+U+rVV10 may be too narrow, but a U on Mo or W can also open a gap in a crystal that is really a metal."], "on_the_method": {"known_error": "We have no test on magnets or on bands as narrow as its holes', whose masses depend strongly on the functional and the U, and whose real carriers often hop as small polarons."}}, "run_times": {"this_property": ["r²SCAN+U+rVV10 single point with band energies, 6 runs (20 atoms, 108 k-points, spin-polarised): from 33 s (bands at 1 k-point) to 5.4 min (bands at 320 k-points) on 16 vCPUs (Intel Xeon), summing to 14 min.", "BoltzTraP2, band interpolation and Boltzmann transport (20 atoms, 18 bands, 336 irreducible k-points): 3 s on 4 vCPUs (AMD EPYC).", "Together these used 3.8 vCPU-hours."]}}